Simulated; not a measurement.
{"formula": "ZrFe6Ge6", "space_group": "P6/mmm", "property": "phonon spectrum", "method": {"name": "harmonic phonons by finite displacements in r²SCAN", "program": "The DFT code for the forces and phonopy 4.13 for the interpolation, with our own scripts for the force constants and sums", "known_error": "In our tests on crystals that r²SCAN makes magnetic metals, the highest optical frequency at Γ, without any longitudinal shift, was typically 4% from the measured one and at worst 19% (12 crystals), but it gave a stable ferromagnet (hcp Co) a large imaginary mode in two programs."}, "notes": ["The force constants are from frozen waves at 8 distinct wavevectors, on a superlattice that is at least 16 Å across.", "The k-mesh stands for a supercell 41 Å across, and not the 48 or more that we aim at in a metal, to keep within our limits on one calculation's memory and time.", "The electrons are smeared by 0.15 eV, which weakens any anomaly that comes from the Fermi surface.", "The sums over the modes are given whether or not the crystal survives to each temperature, and leave out anharmonicity, thermal expansion, the electrons' part and the spins' part.", "The k-points can move a metal's low modes far: in our tests a denser mesh raised one by half in one metal, and made a large imaginary one real in another.", "An instability that the Fermi surface causes between the calculated wavevectors could be missed, as could a weak one to a uniform strain.", "The Debye temperature is that of a Debye spectrum with the same mean frequency, and can lie far from the usual one, which rests on the sound waves.", "The dispersion's lines are in the reciprocal axes of the conventional cell, and run from Γ up to the wave that doubles the primitive cell. A point with * is interpolated, which is least sure for the lowest branches, and can make a real mode imaginary.", "The remaining notes are on the crystal's structure and ground state.", "r²SCAN can give a metal moments that are too large, or that the real one lacks, and can choose the wrong order."], "caution": "Some of these results are doubtful; see the notes after them.", "values": {"has_imaginary_modes": false, "highest_frequency_cm-1": 323, "optical_frequencies_at_gamma_cm-1": [101, 101, 119, 119, 128, 134, 134, 138, 138, 167, 167, 174, 174, 181, 181, 192, 192, 193, 198, 199, 206, 215, 220, 233, 238, 241, 241, 250, 250, 255, 255, 285, 285, 292, 314, 323], "frequencies_at_zone_boundary_cm-1": {"A": [59, 59, 62, 62, 120, 132, 132, 132, 134, 134, 143, 143, 150, 150, 165, 167, 175, 175, 178, 178, 192, 192, 197, 201, 213, 214, 245, 252, 252, 252, 252, 265, 265, 268, 268, 295, 299, 307, 313], "M": [98, 102, 116, 117, 120, 121, 129, 132, 137, 143, 150, 152, 155, 159, 161, 161, 166, 170, 179, 190, 193, 196, 196, 214, 221, 226, 228, 229, 229, 231, 248, 251, 262, 277, 280, 282, 283, 300, 307], "L": [104, 116, 118, 119, 121, 127, 127, 136, 143, 145, 148, 149, 155, 157, 157, 164, 167, 176, 184, 184, 188, 193, 199, 212, 216, 221, 224, 226, 239, 239, 247, 255, 256, 260, 263, 293, 296, 304, 305]}, "dispersion_cm-1": {"(ζ, 0, 0)": {"ζ = 0": [0, 0, 0, 101, 101, 119, 119, 128, 134, 134, 138, 138, 167, 167, 174, 174, 181, 181, 192, 192, 193, 198, 199, 206, 215, 220, 233, 238, 241, 241, 250, 250, 255, 255, 285, 285, 292, 314, 323], "ζ = 1/4": [58, 63, 103, 109, 121, 123, 126, 126, 128, 134, 140, 141, 157, 158, 173, 175, 182, 183, 191, 193, 195, 195, 196, 200, 205, 222, 232, 234, 241, 244, 252, 254, 258, 264, 275, 283, 287, 309, 318], "ζ = 1/2": [98, 102, 116, 117, 120, 121, 129, 132, 137, 143, 150, 152, 155, 159, 161, 161, 166, 170, 179, 190, 193, 196, 196, 214, 221, 226, 228, 229, 229, 231, 248, 251, 262, 277, 280, 282, 283, 300, 307]}, "(ζ, ζ, 0)": {"ζ = 0": [0, 0, 0, 101, 101, 119, 119, 128, 134, 134, 138, 138, 167, 167, 174, 174, 181, 181, 192, 192, 193, 198, 199, 206, 215, 220, 233, 238, 241, 241, 250, 250, 255, 255, 285, 285, 292, 314, 323], "ζ = 1/3*": [101, 101, 120, 120, 126, 126, 128, 131, 131, 133, 149, 149, 153, 153, 166, 182, 182, 182, 186, 186, 196, 199, 199, 204, 204, 208, 209, 220, 231, 235, 257, 257, 274, 274, 278, 290, 290, 295, 295], "ζ = 1/2": [98, 102, 116, 117, 120, 121, 129, 132, 137, 143, 150, 152, 155, 159, 161, 161, 166, 170, 179, 190, 193, 196, 196, 214, 221, 226, 228, 229, 229, 231, 248, 251, 262, 277, 280, 282, 283, 300, 307]}, "(0, 0, ζ)": {"ζ = 0": [0, 0, 0, 101, 101, 119, 119, 128, 134, 134, 138, 138, 167, 167, 174, 174, 181, 181, 192, 192, 193, 198, 199, 206, 215, 220, 233, 238, 241, 241, 250, 250, 255, 255, 285, 285, 292, 314, 323], "ζ = 1/4*": [31, 31, 67, 87, 87, 126, 126, 137, 137, 137, 137, 139, 160, 160, 174, 174, 176, 180, 180, 192, 192, 193, 195, 204, 204, 219, 235, 250, 250, 251, 251, 254, 254, 271, 280, 280, 297, 310, 320], "ζ = 1/2": [59, 59, 62, 62, 120, 132, 132, 132, 134, 134, 143, 143, 150, 150, 165, 167, 175, 175, 178, 178, 192, 192, 197, 201, 213, 214, 245, 252, 252, 252, 252, 265, 265, 268, 268, 295, 299, 307, 313]}}, "density_of_states": {"bin_width_cm-1": 20, "percent_of_modes": [0, 0, 1, 1, 3, 6, 14, 11, 9, 15, 7, 6, 12, 6, 5, 5, 0]}, "mean_frequency_cm-1": 192, "mean_frequency_by_element_cm-1": {"Zr": 164, "Fe": 219, "Ge": 170}, "debye_temperature_of_the_mean_frequency_K": 369, "widest_gap_cm-1": 0, "zero_point_energy_meV_per_atom": 35.7, "vibrational_free_energy_meV_per_atom": {"50 K": 36, "100 K": 33, "200 K": 18, "298 K": -7, "600 K": -128, "1000 K": -346}, "vibrational_entropy_J_per_K_mol_atoms": {"50 K": 1.6, "100 K": 7.9, "200 K": 20.3, "298 K": 29.2, "600 K": 45.9, "1000 K": 58.5}, "isochoric_heat_capacity_J_per_K_mol_atoms": {"50 K": 4.7, "100 K": 13.9, "200 K": 21.1, "298 K": 23.1, "600 K": 24.5, "1000 K": 24.8}, "isochoric_specific_heat_at_298_K_J_per_g_K": 0.348, "mean_on_site_force_constant_N_per_m": {"Zr": 155, "Fe": 169, "Ge": 137}, "rms_displacement_along_one_axis_at_298_K_Å": {"Zr": 0.065, "Fe": 0.064, "Ge": 0.072}, "rms_displacement_along_one_axis_at_0_K_Å": {"Zr": 0.035, "Fe": 0.039, "Ge": 0.039}, "rms_displacement_by_axis_at_298_K_Å": {"Zr": {"c": 0.067, "perpendicular to c": 0.064}, "Fe": {"c": 0.063, "perpendicular to c": 0.065}, "Ge": {"c": 0.061, "perpendicular to c": 0.077}}}, "structure": {"cell": {"a": 5.071, "c": 8.113}, "sites": [["Zr", "1a", 0, 0, 0], ["Fe", "6i", 0.5, 0, 0.2504], ["Ge", "2c", "1/3", "2/3", 0], ["Ge", "2d", "1/3", "2/3", 0.5], ["Ge", "2e", 0, 0, 0.339]], "relaxed_in": "r²SCAN", "starting_structure": "a calculated one from the Materials Project"}, "ground_state": {"method": "r²SCAN", "program": "dft", "energy_above_hull_meV_per_atom": 0, "magnetic_order": "antiferromagnetic"}, "notes_on_the_results": {"notes": ["The zone's boundary is listed only where a wave doubles the cell. The softest mode there has 65% of its kinetic energy on Ge and 35% on Fe, and moves the atoms mostly perpendicular to c. Ge moves furthest.", "The spectrum has no gap wider than 6 cm⁻¹.", "It's calculated as a metal, without LO–TO splitting, so if the real crystal has a gap, the top of each band of modes may be too low.", "The forces are those of its calculated antiferromagnetic order at 0 K."]}, "run_times": {"this_property": ["r²SCAN single point (13 atoms, 384 k-points, spin-polarised): 64 s on 4 vCPUs (AMD EPYC).", "r²SCAN single point, 52 runs (spin-polarised): from 49 s (13 atoms, 384 k-points) to 6.6 min (52 atoms, 96 k-points) on 16 vCPUs, summing to 3.1 h.", "phonopy, phonon spectrum and thermal properties from given force constants (13 atoms): 3 s on 4 vCPUs (AMD EPYC).", "phonopy, phonon density of states from given force constants (13 atoms): 3 s on 4 vCPUs (AMD EPYC).", "phonopy, phonon dispersion from given force constants (13 atoms): 2 s on 4 vCPUs (AMD EPYC).", "Together these used 50 vCPU-hours."]}}